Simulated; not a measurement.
{"formula": "Mg5AuGa4", "space_group": "P4/mmm", "property": "plasma frequency and Fermi velocity", "method": {"name": "r²SCAN", "program": "The DFT code and BoltzTraP2 26.3.1", "known_error": "In our tests on 28 metals, its plasma frequencies missed the measured ones by 13% in the median and were mostly too high, most of all in the magnets Fe and FeSn, at 1.7 and 2.6 times the measured."}, "notes": ["BoltzTraP2 interpolated the bands from 4872 irreducible k-points. The sums over the Fermi surface are at 300 K, without spin–orbit coupling. The plasma frequency is Drude's, unscreened. All electrons are taken to have one mean free path λ, which isn't calculated. Correlations that make electrons heavier are left out."], "structure": {"cell": {"a": 3.365, "c": 16.232}, "sites": [["Mg", "1a", 0, 0, 0], ["Mg", "2g", 0, 0, 0.2023], ["Mg", "2g", 0, 0, 0.4054], ["Au", "1d", 0.5, 0.5, 0.5], ["Ga", "2h", 0.5, 0.5, 0.1015], ["Ga", "2h", 0.5, 0.5, 0.3024]], "relaxed_in": "r²SCAN", "starting_structure": "a calculated one from the Alexandria database"}, "values": {"plasma_frequency_eV": 8.86, "rms_fermi_velocity_1e5_m_per_s": 13.3, "resistivity_times_mean_free_path_1e-16_ohm_m2": 8.76, "lowest_plasma_frequency_eV": 8.4, "highest_plasma_frequency_eV": 9.08, "resistivity_times_mean_free_path_along_best_axis_1e-16_ohm_m2": 8.37, "resistivity_times_mean_free_path_along_worst_axis_1e-16_ohm_m2": 9.66}, "ground_state": {"method": "r²SCAN", "program": "dft", "energy_above_hull_meV_per_atom": 50, "magnetic_order": "none"}, "notes_on_the_results": {"notes": ["The plasma frequency is 9.08 eV in the ab plane and 8.40 along c, with a root mean square of 8.86. On their own k-mesh, these sums have 0.31 states per eV and atom at the Fermi level.", "The resistivity times λ is 8.37 × 10⁻¹⁶ Ω m² in the ab plane and 9.66 along c, with a harmonic mean of 8.76."]}, "run_times": {"this_property": ["r²SCAN single point with band energies (10 atoms, 256 k-points, bands at 56 k-points): 28 s on 4 vCPUs (AMD EPYC).", "r²SCAN single point with band energies, 13 runs (10 atoms, 256 k-points): from 8 s (bands at 128 k-points) to 28 s (bands at 1,624 k-points) on 16 vCPUs (AMD EPYC), summing to 3.6 min.", "BoltzTraP2, band interpolation and Boltzmann transport, 5 runs (10 atoms, 11 bands): from 20 s (56 irreducible k-points) to 51 s (1,810 irreducible k-points) on 4 vCPUs (Intel Xeon), summing to 2.6 min.", "BoltzTraP2, band interpolation and Boltzmann transport (10 atoms, 11 bands, 4,872 irreducible k-points): 2.0 min on 32 vCPUs (Intel Xeon).", "Together these used 2.3 vCPU-hours."]}}